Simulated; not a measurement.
{"material": "amorphous La₀.₆Ca₀.₄O₁.₃ on GaN", "family": "amorphous insulators on GaN and silicon carbide", "design": {"channel": "GaN", "host": "La", "guest": "Ca", "share": 0.4, "nitrogen": 0}, "what": "one periodic stack of amorphous La₀.₆Ca₀.₄O₁.₃ and GaN(0001), with two interfaces", "formula": "Ca17Ga120La26H18N120O65", "method": "Quenched from the melt with the learned potential PET-MAD, and partly relaxed in r²SCAN with the channel's inner planes held. The barriers use this stack's line-up, HSE06 edges for the channel, and dielectric-dependent PBE0 edges for the vibrating glass. The channel is two mirrored halves, whose backs are capped with hydrogen and face each other across a gap.", "check_against_measurements": {"summary": "Barriers for holes were compared with 18 photoemission values from three groups, mostly of simple oxides on GaN. A change of insulator within one group's values was 0.63 eV off, against 1.03 eV for predicting no change, but among the metal oxides alone it was hardly better than predicting no change. Barriers for electrons failed the same check (1.6 eV off, no better than no change), and oxynitrides, the interface's own dipole and the other properties are unchecked.", "properties": {"barrier for holes": {"bar": "missed, with an error in a change of 0.63 eV, where 0.5 was allowed and predicting no change gives 1.03", "least_change_taken_as_resolved": "0.65 eV"}}, "failed": {"barrier for electrons": "an error in a change of 1.63 eV, against a bar of 0.50 and 1.60 for predicting no change"}}, "known_limit": "Against 12 measured cases on GaN and SiC, ten of this method's conduction edges were within about 0.8 eV, as often high as low. MgO's was about 3 eV too low, and that of an oxide of Al and Ti 1.5 eV too high. So a change in the barrier for electrons between insulators was no better than predicting none.", "caveats": ["By our own rule, a cell is partly crystallised if its cations' strongest Bragg peak is over half a perfect crystal's. Glassy ones have 0.15 to 0.4 of it, and some lie between.", "The hybrid's gaps of these glasses can miss those of real films by about 2 eV either way. Silica's is 9.9 eV against a measured 8.9 (Afanas'ev and Stesmans, 2000), and MgO's barriers on GaN are 2.3 eV for holes and 0.1 for electrons, against a measured 1.2 and 2.8 (Supardan and colleagues, 2019)."], "against_photoemission": "This very pair wasn't compared. In the check's La₂O₃ on GaN, the barrier for holes is 0.97 eV below one group's measured value. This design may miss by another amount.", "quench_ps": 13.8, "partly_crystallised": false, "strongest_bragg_peak_of_the_cations": 0.471, "barriers_ev": {"electrons": 1.56, "holes": 0.27}, "r2scan_gap_at_one_k_point_ev": 1.852, "largest_force_left_ev_angstrom": 0.58, "structure_from_learned_potential": {"lattice_angstrom": [[9.567, 5.524, 0.0], [-9.567, 5.524, 0.0], [0.0, 0.0, 48.274]], "sites_fractional": [["Ga", 0.0118, 0.4991, 0.5813], ["Ga", 0.1571, 0.8232, 0.5829], ["Ga", 0.0071, 0.0028, 0.5812], ["Ga", 0.165, 0.3254, 0.5827], ["Ga", 0.344, 0.6631, 0.5833], ["Ga", 0.3405, 0.1681, 0.5825], ["Ga", 0.4982, 0.4993, 0.5707], ["Ga", 0.6744, 0.8455, 0.5831], ["Ga", 0.4929, 0.9928, 0.5826], ["Ga", 0.6727, 0.3376, 0.5809], ["Ga", 0.833, 0.6667, 0.582], ["Ga", 0.8315, 0.1662, 0.5704], ["N", 0.1771, 0.6663, 0.5688], ["N", 0.3277, 0.9947, 0.5691], ["N", 0.174, 0.1666, 0.5678], ["N", 0.3271, 0.4925, 0.5669], ["N", 0.5042, 0.8334, 0.5685], ["N", 0.5062, 0.3348, 0.5667], ["N", 0.6665, 0.6717, 0.5685], ["N", 0.84, 0.0023, 0.5664], ["N", 0.6613, 0.1638, 0.568], ["N", 0.8426, 0.5037, 0.5685], ["N", 0.996, 0.8317, 0.5678], ["N", 0.0029, 0.3307, 0.5665], ["Ga", 0.1688, 0.6678, 0.5282], ["Ga", 0.3316, 0.9986, 0.5283], ["Ga", 0.1679, 0.1668, 0.5278], ["Ga", 0.3294, 0.4995, 0.5263], ["Ga", 0.5002, 0.8331, 0.5281], ["Ga", 0.4999, 0.3304, 0.526], ["Ga", 0.6699, 0.6705, 0.5268], ["Ga", 0.8344, 0.9974, 0.526], ["Ga", 0.6626, 0.1657, 0.5264], ["Ga", 0.8353, 0.5012, 0.5278], ["Ga", 0.0004, 0.8334, 0.5276], ["Ga", 0.0032, 0.3359, 0.526], ["N", 0.0, 0.5, 0.5142], ["N", 0.1667, 0.8333, 0.5142], ["N", 0.0, 0.0, 0.5142], ["N", 0.1667, 0.3333, 0.5142], ["N", 0.3333, 0.6667, 0.5142], ["N", 0.3333, 0.1667, 0.5142], ["N", 0.5, 0.5, 0.5142], ["N", 0.6667, 0.8333, 0.5142], ["N", 0.5, 0.0, 0.5142], ["N", 0.6667, 0.3333, 0.5142], ["N", 0.8333, 0.6667, 0.5142], ["N", 0.8333, 0.1667, 0.5142], ["Ga", 0.0, 0.5, 0.4736], ["Ga", 0.1667, 0.8333, 0.4736], ["Ga", 0.0, 0.0, 0.4736], ["Ga", 0.1667, 0.3333, 0.4736], ["Ga", 0.3333, 0.6667, 0.4736], ["Ga", 0.3333, 0.1667, 0.4736], ["Ga", 0.5, 0.5, 0.4736], ["Ga", 0.6667, 0.8333, 0.4736], ["Ga", 0.5, 0.0, 0.4736], ["Ga", 0.6667, 0.3333, 0.4736], ["Ga", 0.8333, 0.6667, 0.4736], ["Ga", 0.8333, 0.1667, 0.4736], ["N", 0.1667, 0.6667, 0.4604], ["N", 0.3333, 1.0, 0.4604], ["N", 0.1667, 0.1667, 0.4604], ["N", 0.3333, 0.5, 0.4604], ["N", 0.5, 0.8333, 0.4604], ["N", 0.5, 0.3333, 0.4604], ["N", 0.6667, 0.6667, 0.4604], ["N", 0.8333, 1.0, 0.4604], ["N", 0.6667, 0.1667, 0.4604], ["N", 0.8333, 0.5, 0.4604], ["N", 0.0, 0.8333, 0.4604], ["N", 1.0, 0.3333, 0.4604], ["Ga", 0.1667, 0.6667, 0.4198], ["Ga", 0.3333, 1.0, 0.4198], ["Ga", 0.1667, 0.1667, 0.4198], ["Ga", 0.3333, 0.5, 0.4198], ["Ga", 0.5, 0.8333, 0.4198], ["Ga", 0.5, 0.3333, 0.4198], ["Ga", 0.6667, 0.6667, 0.4198], ["Ga", 0.8333, 1.0, 0.4198], ["Ga", 0.6667, 0.1667, 0.4198], ["Ga", 0.8333, 0.5, 0.4198], ["Ga", 0.0, 0.8333, 0.4198], ["Ga", 1.0, 0.3333, 0.4198], ["N", 0.0, 0.5, 0.4066], ["N", 0.1667, 0.8333, 0.4066], ["N", 0.0, 0.0, 0.4066], ["N", 0.1667, 0.3333, 0.4066], ["N", 0.3333, 0.6667, 0.4066], ["N", 0.3333, 0.1667, 0.4066], ["N", 0.5, 0.5, 0.4066], ["N", 0.6667, 0.8333, 0.4066], ["N", 0.5, 0.0, 0.4066], ["N", 0.6667, 0.3333, 0.4066], ["N", 0.8333, 0.6667, 0.4066], ["N", 0.8333, 0.1667, 0.4066], ["Ga", 0.0, 0.5, 0.366], ["Ga", 0.1667, 0.8333, 0.366], ["Ga", 0.0, 0.0, 0.366], ["Ga", 0.1667, 0.3333, 0.366], ["Ga", 0.3333, 0.6667, 0.366], ["Ga", 0.3333, 0.1667, 0.366], ["Ga", 0.5, 0.5, 0.366], ["Ga", 0.6667, 0.8333, 0.366], ["Ga", 0.5, 0.0, 0.366], ["Ga", 0.6667, 0.3333, 0.366], ["Ga", 0.8333, 0.6667, 0.366], ["Ga", 0.8333, 0.1667, 0.366], ["N", 0.1667, 0.6667, 0.3528], ["N", 0.3333, 1.0, 0.3528], ["N", 0.1667, 0.1667, 0.3528], ["N", 0.3333, 0.5, 0.3528], ["N", 0.5, 0.8333, 0.3528], ["N", 0.5, 0.3333, 0.3528], ["N", 0.6667, 0.6667, 0.3528], ["N", 0.8333, 1.0, 0.3528], ["N", 0.6667, 0.1667, 0.3528], ["N", 0.8333, 0.5, 0.3528], ["N", 0.0, 0.8333, 0.3528], ["N", 1.0, 0.3333, 0.3528], ["H", 0.3333, 1.0, 0.3316], ["H", 0.1667, 0.1667, 0.3316], ["H", 0.3333, 0.5, 0.3316], ["H", 0.5, 0.8333, 0.3316], ["H", 0.6667, 0.6667, 0.3316], ["H", 0.6667, 0.1667, 0.3316], ["H", 0.8333, 0.5, 0.3316], ["H", 0.0, 0.8333, 0.3316], ["H", 1.0, 0.3333, 0.3316], ["Ga", 0.0017, 0.5007, 0.0064], ["Ga", 0.1638, 0.8268, 0.9995], ["Ga", 0.0081, 0.0009, 0.9987], ["Ga", 0.1694, 0.3386, 0.998], ["Ga", 0.3457, 0.6669, 0.998], ["Ga", 0.3346, 0.1664, 0.007], ["Ga", 0.4993, 0.4977, 0.9985], ["Ga", 0.6686, 0.8344, 0.0103], ["Ga", 0.5024, 0.0052, 0.9995], ["Ga", 0.6746, 0.3331, 0.9993], ["Ga", 0.8353, 0.677, 0.9983], ["Ga", 0.8273, 0.1578, 0.9979], ["N", 0.1751, 0.6642, 0.0131], ["N", 0.3302, 0.9961, 0.0135], ["N", 0.1693, 0.1723, 0.0133], ["N", 0.3356, 0.4992, 0.0132], ["N", 0.5015, 0.8381, 0.0142], ["N", 0.5054, 0.3331, 0.0128], ["N", 0.6641, 0.6633, 0.0142], ["N", 0.8408, 0.0003, 0.0138], ["N", 0.6696, 0.1666, 0.0139], ["N", 0.8368, 0.5083, 0.0129], ["N", 0.0027, 0.8344, 0.0136], ["N", 0.9959, 0.3284, 0.0121], ["Ga", 0.1694, 0.6678, 0.0541], ["Ga", 0.3328, 0.998, 0.0544], ["Ga", 0.1656, 0.1676, 0.0542], ["Ga", 0.3336, 0.5, 0.0533], ["Ga", 0.4973, 0.8337, 0.0549], ["Ga", 0.5023, 0.335, 0.0542], ["Ga", 0.6664, 0.6634, 0.0549], ["Ga", 0.8372, 0.003, 0.0547], ["Ga", 0.6673, 0.1666, 0.0537], ["Ga", 0.8325, 0.5013, 0.0541], ["Ga", 0.0001, 0.8334, 0.0536], ["Ga", 0.9995, 0.3311, 0.0538], ["N", 0.0, 0.5, 0.0671], ["N", 0.1667, 0.8333, 0.0671], ["N", 0.0, 0.0, 0.0671], ["N", 0.1667, 0.3333, 0.0671], ["N", 0.3333, 0.6667, 0.0671], ["N", 0.3333, 0.1667, 0.0671], ["N", 0.5, 0.5, 0.0671], ["N", 0.6667, 0.8333, 0.0671], ["N", 0.5, 0.0, 0.0671], ["N", 0.6667, 0.3333, 0.0671], ["N", 0.8333, 0.6667, 0.0671], ["N", 0.8333, 0.1667, 0.0671], ["Ga", 0.0, 0.5, 0.1076], ["Ga", 0.1667, 0.8333, 0.1076], ["Ga", 0.0, 0.0, 0.1076], ["Ga", 0.1667, 0.3333, 0.1076], ["Ga", 0.3333, 0.6667, 0.1076], ["Ga", 0.3333, 0.1667, 0.1076], ["Ga", 0.5, 0.5, 0.1076], ["Ga", 0.6667, 0.8333, 0.1076], ["Ga", 0.5, 0.0, 0.1076], ["Ga", 0.6667, 0.3333, 0.1076], ["Ga", 0.8333, 0.6667, 0.1076], ["Ga", 0.8333, 0.1667, 0.1076], ["N", 0.1667, 0.6667, 0.1209], ["N", 0.3333, 1.0, 0.1209], ["N", 0.1667, 0.1667, 0.1209], ["N", 0.3333, 0.5, 0.1209], ["N", 0.5, 0.8333, 0.1209], ["N", 0.5, 0.3333, 0.1209], ["N", 0.6667, 0.6667, 0.1209], ["N", 0.8333, 1.0, 0.1209], ["N", 0.6667, 0.1667, 0.1209], ["N", 0.8333, 0.5, 0.1209], ["N", 0.0, 0.8333, 0.1209], ["N", 1.0, 0.3333, 0.1209], ["Ga", 0.1667, 0.6667, 0.1614], ["Ga", 0.3333, 1.0, 0.1614], ["Ga", 0.1667, 0.1667, 0.1614], ["Ga", 0.3333, 0.5, 0.1614], ["Ga", 0.5, 0.8333, 0.1614], ["Ga", 0.5, 0.3333, 0.1614], ["Ga", 0.6667, 0.6667, 0.1614], ["Ga", 0.8333, 1.0, 0.1614], ["Ga", 0.6667, 0.1667, 0.1614], ["Ga", 0.8333, 0.5, 0.1614], ["Ga", 0.0, 0.8333, 0.1614], ["Ga", 1.0, 0.3333, 0.1614], ["N", 0.0, 0.5, 0.1747], ["N", 0.1667, 0.8333, 0.1747], ["N", 0.0, 0.0, 0.1747], ["N", 0.1667, 0.3333, 0.1747], ["N", 0.3333, 0.6667, 0.1747], ["N", 0.3333, 0.1667, 0.1747], ["N", 0.5, 0.5, 0.1747], ["N", 0.6667, 0.8333, 0.1747], ["N", 0.5, 0.0, 0.1747], ["N", 0.6667, 0.3333, 0.1747], ["N", 0.8333, 0.6667, 0.1747], ["N", 0.8333, 0.1667, 0.1747], ["Ga", 0.0, 0.5, 0.2152], ["Ga", 0.1667, 0.8333, 0.2152], ["Ga", 0.0, 0.0, 0.2152], ["Ga", 0.1667, 0.3333, 0.2152], ["Ga", 0.3333, 0.6667, 0.2152], ["Ga", 0.3333, 0.1667, 0.2152], ["Ga", 0.5, 0.5, 0.2152], ["Ga", 0.6667, 0.8333, 0.2152], ["Ga", 0.5, 0.0, 0.2152], ["Ga", 0.6667, 0.3333, 0.2152], ["Ga", 0.8333, 0.6667, 0.2152], ["Ga", 0.8333, 0.1667, 0.2152], ["N", 0.1667, 0.6667, 0.2285], ["N", 0.3333, 1.0, 0.2285], ["N", 0.1667, 0.1667, 0.2285], ["N", 0.3333, 0.5, 0.2285], ["N", 0.5, 0.8333, 0.2285], ["N", 0.5, 0.3333, 0.2285], ["N", 0.6667, 0.6667, 0.2285], ["N", 0.8333, 1.0, 0.2285], ["N", 0.6667, 0.1667, 0.2285], ["N", 0.8333, 0.5, 0.2285], ["N", 0.0, 0.8333, 0.2285], ["N", 1.0, 0.3333, 0.2285], ["H", 0.3333, 1.0, 0.2496], ["H", 0.1667, 0.1667, 0.2496], ["H", 0.3333, 0.5, 0.2496], ["H", 0.5, 0.8333, 0.2496], ["H", 0.6667, 0.6667, 0.2496], ["H", 0.6667, 0.1667, 0.2496], ["H", 0.8333, 0.5, 0.2496], ["H", 0.0, 0.8333, 0.2496], ["H", 1.0, 0.3333, 0.2496], ["O", 0.8032, 0.1049, 0.9614], ["La", 0.0098, 0.5085, 0.8961], ["La", 0.5694, 0.5349, 0.6389], ["O", 0.5314, 0.4676, 0.8409], ["La", 0.884, 0.5065, 0.6424], ["O", 0.8897, 0.6116, 0.9097], ["La", 0.6943, 0.5251, 0.8753], ["O", 0.5235, 0.9768, 0.6786], ["O", 0.3024, 0.0389, 0.7876], ["O", 0.2778, 0.6668, 0.8017], ["O", 0.3288, 0.2478, 0.7342], ["La", 0.1, 0.1361, 0.7129], ["O", 0.8813, 0.4509, 0.8536], ["O", 0.0219, 0.432, 0.7851], ["La", 0.6597, 0.1668, 0.9305], ["La", 0.6922, 0.917, 0.7734], ["O", 0.7182, 0.908, 0.6191], ["La", 0.1955, 0.5983, 0.7572], ["O", 0.7923, 0.6491, 0.6197], ["Ca", 0.2112, 0.1665, 0.6449], ["La", 0.7471, 0.212, 0.8456], ["O", 0.2108, 0.3165, 0.6771], ["Ca", 0.7378, 0.4294, 0.7044], ["O", 0.2786, 0.8227, 0.7336], ["O", 0.5379, 0.6551, 0.6733], ["O", 0.145, 0.3036, 0.62], ["Ca", 0.2103, 0.4954, 0.6482], ["O", 0.0139, 0.8961, 0.7229], ["O", 0.5784, 0.9168, 0.9103], ["Ca", 0.3367, 0.8289, 0.9403], ["O", 0.3855, 0.2033, 0.6191], ["Ca", 0.0578, 0.5899, 0.8219], ["La", 0.014, 0.2128, 0.7952], ["Ca", 0.7379, 0.6355, 0.8072], ["O", 0.5544, 0.3819, 0.6703], ["O", 0.5092, 0.1266, 0.8425], ["La", 0.0321, 0.8905, 0.7722], ["O", 0.1944, 0.781, 0.8474], ["La", 0.4821, 0.4685, 0.7607], ["O", 0.7891, 0.2861, 0.6678], ["La", 0.3954, 0.2352, 0.8216], ["O", 0.5126, 0.8261, 0.8467], ["La", 0.664, 0.8116, 0.941], ["O", 0.7831, 0.1765, 0.7998], ["O", 0.4041, 0.6896, 0.9617], ["Ca", 0.2768, 0.867, 0.6471], ["O", 0.3549, 0.5583, 0.7338], ["O", 0.6851, 0.3504, 0.6183], ["O", 0.7117, 0.3423, 0.9628], ["La", 0.3487, 0.4932, 0.9277], ["Ca", 0.4273, 0.7662, 0.7059], ["Ca", 0.3594, 0.832, 0.8806], ["O", 0.6644, 0.2282, 0.7314], ["O", 0.9616, 0.1217, 0.7509], ["Ca", 0.7292, 0.0968, 0.7032], ["O", 0.8662, 0.931, 0.9129], ["O", 0.0425, 0.0191, 0.9619], ["O", 0.6504, 0.8877, 0.7267], ["La", 0.4035, 0.5881, 0.8301], ["O", 0.7902, 0.7752, 0.7626], ["O", 0.0282, 0.4666, 0.618], ["Ca", 0.9616, 0.8404, 0.6451], ["O", 0.6257, 0.5293, 0.7249], ["O", 0.1431, 0.7858, 0.9631], ["O", 0.2335, 0.3435, 0.8217], ["La", 0.549, 0.178, 0.6514], ["O", 0.6015, 0.6377, 0.9074], ["Ca", 0.0484, 0.8757, 0.841], ["O", 0.2278, 0.1002, 0.8538], ["O", 0.2612, 0.9332, 0.9089], ["O", 0.8064, 0.7454, 0.8516], ["La", 0.4228, 0.0629, 0.7458], ["Ca", 0.5343, 0.8311, 0.6452], ["La", 0.9, 0.1368, 0.638], ["O", 0.5841, 0.3165, 0.9043], ["O", 0.8892, 0.2802, 0.9079], ["Ca", 0.6869, 0.5002, 0.9395], ["O", 0.5049, 0.4936, 0.9612], ["Ca", 0.3482, 0.1537, 0.8943], ["O", 0.1712, 0.9655, 0.6696], ["La", 0.0869, 0.7462, 0.7033], ["O", 0.867, 0.6516, 0.6787], ["O", 0.5092, 0.9591, 0.7739], ["La", 0.3849, 0.907, 0.8151], ["La", 0.7286, 0.8867, 0.8717], ["O", 0.0114, 0.0214, 0.619], ["O", 0.8163, 0.7115, 0.9619], ["O", 0.2528, 0.6213, 0.9036], ["La", 0.0256, 0.8421, 0.9305], ["O", 0.621, 0.4016, 0.7871], ["O", 0.2268, 0.6824, 0.6743], ["La", 0.7629, 0.7641, 0.7139], ["O", 0.9552, 0.542, 0.7331], ["O", 0.0975, 0.7751, 0.6188], ["Ca", 0.414, 0.4354, 0.6993], ["O", 0.8915, 0.0451, 0.678], ["La", 0.7999, 0.3679, 0.7686], ["Ca", 0.1157, 0.2125, 0.8607], ["O", 0.4938, 0.0172, 0.9627], ["O", 0.3923, 0.6378, 0.6188], ["O", 0.9709, 0.708, 0.802], ["O", 0.216, 0.2705, 0.9033], ["O", 0.1657, 0.3565, 0.9606], ["O", 0.4792, 0.9798, 0.6202], ["La", 0.003, 0.1696, 0.9322], ["O", 0.8819, 0.1111, 0.8541], ["O", 0.5456, 0.6557, 0.7937], ["O", 0.9908, 0.998, 0.8068]]}, "structure_after_r2scan": {"lattice_angstrom": [[9.567, 5.524, 0.0], [-9.567, 5.524, 0.0], [0.0, 0.0, 48.274]], "sites_fractional": [["Ga", 0.0108, 0.4946, 0.5815], ["Ga", 0.1565, 0.8236, 0.5828], ["Ga", 0.0059, 0.0096, 0.5826], ["Ga", 0.1762, 0.3319, 0.5834], ["Ga", 0.3437, 0.6704, 0.5822], ["Ga", 0.3361, 0.16, 0.5822], ["Ga", 0.4992, 0.4995, 0.5722], ["Ga", 0.6736, 0.8406, 0.5841], ["Ga", 0.496, 0.9949, 0.5824], ["Ga", 0.6736, 0.3422, 0.5823], ["Ga", 0.836, 0.669, 0.5818], ["Ga", 0.8341, 0.1669, 0.5728], ["N", 0.1724, 0.6643, 0.5685], ["N", 0.3285, 0.9907, 0.5682], ["N", 0.1749, 0.1681, 0.5679], ["N", 0.3327, 0.4998, 0.5667], ["N", 0.5083, 0.837, 0.5678], ["N", 0.5032, 0.3325, 0.5677], ["N", 0.6678, 0.6694, 0.568], ["N", 0.8374, 0.0016, 0.567], ["N", 0.666, 0.1696, 0.5687], ["N", 0.8441, 0.5039, 0.5686], ["N", 0.9975, 0.838, 0.5682], ["N", 0.0072, 0.3289, 0.567], ["Ga", 0.1681, 0.6674, 0.5283], ["Ga", 0.3317, 0.9977, 0.5282], ["Ga", 0.1676, 0.1668, 0.5281], ["Ga", 0.3306, 0.5001, 0.5266], ["Ga", 0.5012, 0.8338, 0.5282], ["Ga", 0.4997, 0.3305, 0.5269], ["Ga", 0.6693, 0.6699, 0.5271], ["Ga", 0.8341, 0.9978, 0.5268], ["Ga", 0.6638, 0.1663, 0.5273], ["Ga", 0.8355, 0.5012, 0.5282], ["Ga", 0.0006, 0.8348, 0.5282], ["Ga", 0.0032, 0.3349, 0.5267], ["N", 0.0, 0.5, 0.5142], ["N", 0.1667, 0.8333, 0.5142], ["N", 0.0, 0.0, 0.5142], ["N", 0.1667, 0.3333, 0.5142], ["N", 0.3333, 0.6667, 0.5142], ["N", 0.3333, 0.1667, 0.5142], ["N", 0.5, 0.5, 0.5142], ["N", 0.6667, 0.8333, 0.5142], ["N", 0.5, 0.0, 0.5142], ["N", 0.6667, 0.3333, 0.5142], ["N", 0.8333, 0.6667, 0.5142], ["N", 0.8333, 0.1667, 0.5142], ["Ga", 0.0, 0.5, 0.4736], ["Ga", 0.1667, 0.8333, 0.4736], ["Ga", 0.0, 0.0, 0.4736], ["Ga", 0.1667, 0.3333, 0.4736], ["Ga", 0.3333, 0.6667, 0.4736], ["Ga", 0.3333, 0.1667, 0.4736], ["Ga", 0.5, 0.5, 0.4736], ["Ga", 0.6667, 0.8333, 0.4736], ["Ga", 0.5, 0.0, 0.4736], ["Ga", 0.6667, 0.3333, 0.4736], ["Ga", 0.8333, 0.6667, 0.4736], ["Ga", 0.8333, 0.1667, 0.4736], ["N", 0.1667, 0.6667, 0.4604], ["N", 0.3333, 1.0, 0.4604], ["N", 0.1667, 0.1667, 0.4604], ["N", 0.3333, 0.5, 0.4604], ["N", 0.5, 0.8333, 0.4604], ["N", 0.5, 0.3333, 0.4604], ["N", 0.6667, 0.6667, 0.4604], ["N", 0.8333, 1.0, 0.4604], ["N", 0.6667, 0.1667, 0.4604], ["N", 0.8333, 0.5, 0.4604], ["N", 0.0, 0.8333, 0.4604], ["N", 1.0, 0.3333, 0.4604], ["Ga", 0.1667, 0.6667, 0.4198], ["Ga", 0.3333, 1.0, 0.4198], ["Ga", 0.1667, 0.1667, 0.4198], ["Ga", 0.3333, 0.5, 0.4198], ["Ga", 0.5, 0.8333, 0.4198], ["Ga", 0.5, 0.3333, 0.4198], ["Ga", 0.6667, 0.6667, 0.4198], ["Ga", 0.8333, 1.0, 0.4198], ["Ga", 0.6667, 0.1667, 0.4198], ["Ga", 0.8333, 0.5, 0.4198], ["Ga", 0.0, 0.8333, 0.4198], ["Ga", 1.0, 0.3333, 0.4198], ["N", 0.0, 0.5, 0.4066], ["N", 0.1667, 0.8333, 0.4066], ["N", 0.0, 0.0, 0.4066], ["N", 0.1667, 0.3333, 0.4066], ["N", 0.3333, 0.6667, 0.4066], ["N", 0.3333, 0.1667, 0.4066], ["N", 0.5, 0.5, 0.4066], ["N", 0.6667, 0.8333, 0.4066], ["N", 0.5, 0.0, 0.4066], ["N", 0.6667, 0.3333, 0.4066], ["N", 0.8333, 0.6667, 0.4066], ["N", 0.8333, 0.1667, 0.4066], ["Ga", 0.0, 0.5, 0.366], ["Ga", 0.1667, 0.8333, 0.366], ["Ga", 0.0, 0.0, 0.366], ["Ga", 0.1667, 0.3333, 0.366], ["Ga", 0.3333, 0.6667, 0.366], ["Ga", 0.3333, 0.1667, 0.366], ["Ga", 0.5, 0.5, 0.366], ["Ga", 0.6667, 0.8333, 0.366], ["Ga", 0.5, 0.0, 0.366], ["Ga", 0.6667, 0.3333, 0.366], ["Ga", 0.8333, 0.6667, 0.366], ["Ga", 0.8333, 0.1667, 0.366], ["N", 0.1667, 0.6667, 0.3528], ["N", 0.3333, 1.0, 0.3528], ["N", 0.1667, 0.1667, 0.3528], ["N", 0.3333, 0.5, 0.3528], ["N", 0.5, 0.8333, 0.3528], ["N", 0.5, 0.3333, 0.3528], ["N", 0.6667, 0.6667, 0.3528], ["N", 0.8333, 1.0, 0.3528], ["N", 0.6667, 0.1667, 0.3528], ["N", 0.8333, 0.5, 0.3528], ["N", 0.0, 0.8333, 0.3528], ["N", 1.0, 0.3333, 0.3528], ["H", 0.3333, 1.0, 0.3316], ["H", 0.1667, 0.1667, 0.3316], ["H", 0.3333, 0.5, 0.3316], ["H", 0.5, 0.8333, 0.3316], ["H", 0.6667, 0.6667, 0.3316], ["H", 0.6667, 0.1667, 0.3316], ["H", 0.8333, 0.5, 0.3316], ["H", 0.0, 0.8333, 0.3316], ["H", 1.0, 0.3333, 0.3316], ["Ga", 0.0002, 0.5015, 0.005], ["Ga", 0.159, 0.8272, 0.9991], ["Ga", 0.0045, 0.0024, 0.9982], ["Ga", 0.1666, 0.3401, 0.9981], ["Ga", 0.3442, 0.6688, 0.9978], ["Ga", 0.3331, 0.1673, 0.0058], ["Ga", 0.4935, 0.4953, 0.9984], ["Ga", 0.667, 0.8332, 0.0086], ["Ga", 0.5004, 0.0059, 0.9984], ["Ga", 0.6714, 0.3351, 0.9991], ["Ga", 0.8319, 0.6782, 0.9978], ["Ga", 0.8232, 0.1575, 0.9977], ["N", 0.1729, 0.6655, 0.0128], ["N", 0.3277, 0.9965, 0.0131], ["N", 0.168, 0.1732, 0.013], ["N", 0.3325, 0.5009, 0.0134], ["N", 0.5017, 0.8399, 0.0139], ["N", 0.5029, 0.3329, 0.0134], ["N", 0.6599, 0.6616, 0.0142], ["N", 0.8375, 0.0004, 0.0137], ["N", 0.6664, 0.1678, 0.0135], ["N", 0.836, 0.5099, 0.0126], ["N", 0.9992, 0.8361, 0.0136], ["N", 0.992, 0.3285, 0.0124], ["Ga", 0.169, 0.6675, 0.0536], ["Ga", 0.3326, 0.9983, 0.0538], ["Ga", 0.1656, 0.1678, 0.0537], ["Ga", 0.3333, 0.5003, 0.0531], ["Ga", 0.4979, 0.8341, 0.0543], ["Ga", 0.5018, 0.3346, 0.0539], ["Ga", 0.6658, 0.6636, 0.0544], ["Ga", 0.8363, 0.0024, 0.0542], ["Ga", 0.6668, 0.1667, 0.0532], ["Ga", 0.8327, 0.5017, 0.0535], ["Ga", 0.9996, 0.8336, 0.0532], ["Ga", 0.9988, 0.3313, 0.0534], ["N", 0.0, 0.5, 0.0671], ["N", 0.1667, 0.8333, 0.0671], ["N", 0.0, 0.0, 0.0671], ["N", 0.1667, 0.3333, 0.0671], ["N", 0.3333, 0.6667, 0.0671], ["N", 0.3333, 0.1667, 0.0671], ["N", 0.5, 0.5, 0.0671], ["N", 0.6667, 0.8333, 0.0671], ["N", 0.5, 0.0, 0.0671], ["N", 0.6667, 0.3333, 0.0671], ["N", 0.8333, 0.6667, 0.0671], ["N", 0.8333, 0.1667, 0.0671], ["Ga", 0.0, 0.5, 0.1076], ["Ga", 0.1667, 0.8333, 0.1076], ["Ga", 0.0, 0.0, 0.1076], ["Ga", 0.1667, 0.3333, 0.1076], ["Ga", 0.3333, 0.6667, 0.1076], ["Ga", 0.3333, 0.1667, 0.1076], ["Ga", 0.5, 0.5, 0.1076], ["Ga", 0.6667, 0.8333, 0.1076], ["Ga", 0.5, 0.0, 0.1076], ["Ga", 0.6667, 0.3333, 0.1076], ["Ga", 0.8333, 0.6667, 0.1076], ["Ga", 0.8333, 0.1667, 0.1076], ["N", 0.1667, 0.6667, 0.1209], ["N", 0.3333, 1.0, 0.1209], ["N", 0.1667, 0.1667, 0.1209], ["N", 0.3333, 0.5, 0.1209], ["N", 0.5, 0.8333, 0.1209], ["N", 0.5, 0.3333, 0.1209], ["N", 0.6667, 0.6667, 0.1209], ["N", 0.8333, 1.0, 0.1209], ["N", 0.6667, 0.1667, 0.1209], ["N", 0.8333, 0.5, 0.1209], ["N", 0.0, 0.8333, 0.1209], ["N", 1.0, 0.3333, 0.1209], ["Ga", 0.1667, 0.6667, 0.1614], ["Ga", 0.3333, 1.0, 0.1614], ["Ga", 0.1667, 0.1667, 0.1614], ["Ga", 0.3333, 0.5, 0.1614], ["Ga", 0.5, 0.8333, 0.1614], ["Ga", 0.5, 0.3333, 0.1614], ["Ga", 0.6667, 0.6667, 0.1614], ["Ga", 0.8333, 1.0, 0.1614], ["Ga", 0.6667, 0.1667, 0.1614], ["Ga", 0.8333, 0.5, 0.1614], ["Ga", 0.0, 0.8333, 0.1614], ["Ga", 1.0, 0.3333, 0.1614], ["N", 0.0, 0.5, 0.1747], ["N", 0.1667, 0.8333, 0.1747], ["N", 0.0, 0.0, 0.1747], ["N", 0.1667, 0.3333, 0.1747], ["N", 0.3333, 0.6667, 0.1747], ["N", 0.3333, 0.1667, 0.1747], ["N", 0.5, 0.5, 0.1747], ["N", 0.6667, 0.8333, 0.1747], ["N", 0.5, 0.0, 0.1747], ["N", 0.6667, 0.3333, 0.1747], ["N", 0.8333, 0.6667, 0.1747], ["N", 0.8333, 0.1667, 0.1747], ["Ga", 0.0, 0.5, 0.2152], ["Ga", 0.1667, 0.8333, 0.2152], ["Ga", 0.0, 0.0, 0.2152], ["Ga", 0.1667, 0.3333, 0.2152], ["Ga", 0.3333, 0.6667, 0.2152], ["Ga", 0.3333, 0.1667, 0.2152], ["Ga", 0.5, 0.5, 0.2152], ["Ga", 0.6667, 0.8333, 0.2152], ["Ga", 0.5, 0.0, 0.2152], ["Ga", 0.6667, 0.3333, 0.2152], ["Ga", 0.8333, 0.6667, 0.2152], ["Ga", 0.8333, 0.1667, 0.2152], ["N", 0.1667, 0.6667, 0.2285], ["N", 0.3333, 1.0, 0.2285], ["N", 0.1667, 0.1667, 0.2285], ["N", 0.3333, 0.5, 0.2285], ["N", 0.5, 0.8333, 0.2285], ["N", 0.5, 0.3333, 0.2285], ["N", 0.6667, 0.6667, 0.2285], ["N", 0.8333, 1.0, 0.2285], ["N", 0.6667, 0.1667, 0.2285], ["N", 0.8333, 0.5, 0.2285], ["N", 0.0, 0.8333, 0.2285], ["N", 1.0, 0.3333, 0.2285], ["H", 0.3333, 1.0, 0.2496], ["H", 0.1667, 0.1667, 0.2496], ["H", 0.3333, 0.5, 0.2496], ["H", 0.5, 0.8333, 0.2496], ["H", 0.6667, 0.6667, 0.2496], ["H", 0.6667, 0.1667, 0.2496], ["H", 0.8333, 0.5, 0.2496], ["H", 0.0, 0.8333, 0.2496], ["H", 1.0, 0.3333, 0.2496], ["O", 0.7892, 0.1011, 0.9615], ["La", 0.997, 0.5295, 0.8921], ["La", 0.588, 0.5544, 0.6446], ["O", 0.4783, 0.4519, 0.8431], ["La", 0.9077, 0.5358, 0.6422], ["O", 0.8702, 0.622, 0.9083], ["La", 0.6591, 0.5242, 0.875], ["O", 0.4781, 0.9605, 0.6781], ["O", 0.249, 0.0324, 0.7877], ["O", 0.224, 0.6533, 0.8012], ["O", 0.2871, 0.2294, 0.7325], ["La", 0.0528, 0.1146, 0.7142], ["O", 0.8255, 0.4493, 0.8527], ["O", 0.963, 0.4166, 0.7848], ["La", 0.6516, 0.1803, 0.929], ["La", 0.6223, 0.8908, 0.7762], ["O", 0.7159, 0.8756, 0.6206], ["La", 0.1414, 0.5794, 0.7567], ["O", 0.8035, 0.6565, 0.6189], ["Ca", 0.2211, 0.1769, 0.6461], ["La", 0.6855, 0.2114, 0.8445], ["O", 0.1351, 0.2873, 0.6761], ["Ca", 0.6879, 0.4168, 0.7039], ["O", 0.2279, 0.8021, 0.7316], ["O", 0.4717, 0.6348, 0.6736], ["O", 0.2038, 0.3415, 0.6203], ["Ca", 0.2224, 0.5184, 0.647], ["O", 0.9655, 0.8783, 0.7249], ["O", 0.5687, 0.9334, 0.9062], ["Ca", 0.3187, 0.828, 0.9399], ["O", 0.361, 0.1496, 0.6189], ["Ca", 0.0034, 0.5749, 0.8207], ["La", 0.9509, 0.1975, 0.7997], ["Ca", 0.6936, 0.626, 0.8064], ["O", 0.4895, 0.3523, 0.6688], ["O", 0.4425, 0.1053, 0.8457], ["La", 0.982, 0.9011, 0.775], ["O", 0.1363, 0.7386, 0.8529], ["La", 0.4308, 0.451, 0.7602], ["O", 0.7809, 0.2773, 0.6673], ["La", 0.3386, 0.2257, 0.8221], ["O", 0.4792, 0.8294, 0.8431], ["La", 0.6563, 0.8348, 0.937], ["O", 0.7183, 0.1613, 0.7989], ["O", 0.4024, 0.6979, 0.9617], ["Ca", 0.2613, 0.8765, 0.649], ["O", 0.3004, 0.5374, 0.7333], ["O", 0.6819, 0.369, 0.6196], ["O", 0.7015, 0.3505, 0.9626], ["La", 0.3334, 0.499, 0.9277], ["Ca", 0.3814, 0.7501, 0.7055], ["Ca", 0.3367, 0.8394, 0.8797], ["O", 0.6082, 0.2093, 0.7297], ["O", 0.9374, 0.0996, 0.7562], ["Ca", 0.6794, 0.0775, 0.7037], ["O", 0.8578, 0.9486, 0.9085], ["O", 0.031, 0.0243, 0.9614], ["O", 0.5963, 0.872, 0.7284], ["La", 0.3563, 0.5789, 0.8305], ["O", 0.7371, 0.7614, 0.7645], ["O", 0.0122, 0.4433, 0.6182], ["Ca", 0.9302, 0.8576, 0.6441], ["O", 0.5722, 0.5138, 0.7238], ["O", 0.1262, 0.7835, 0.963], ["O", 0.1818, 0.3316, 0.8233], ["La", 0.547, 0.1809, 0.6491], ["O", 0.5769, 0.6353, 0.9099], ["Ca", 0.997, 0.8568, 0.8438], ["O", 0.1737, 0.0843, 0.8546], ["O", 0.2421, 0.9375, 0.9095], ["O", 0.7555, 0.7352, 0.8507], ["La", 0.3679, 0.049, 0.7445], ["Ca", 0.5372, 0.8426, 0.645], ["La", 0.9312, 0.1893, 0.6476], ["O", 0.566, 0.3102, 0.9034], ["O", 0.8878, 0.3033, 0.91], ["Ca", 0.6708, 0.5078, 0.9393], ["O", 0.4772, 0.469, 0.9618], ["Ca", 0.3273, 0.1522, 0.8914], ["O", 0.1298, 0.956, 0.6709], ["La", 0.0356, 0.7341, 0.7038], ["O", 0.7935, 0.6338, 0.6761], ["O", 0.4469, 0.9421, 0.7748], ["La", 0.3212, 0.8914, 0.8147], ["La", 0.7053, 0.9024, 0.8659], ["O", 0.0147, 0.0514, 0.6197], ["O", 0.8031, 0.7166, 0.9624], ["O", 0.2383, 0.6348, 0.9056], ["La", 0.011, 0.8479, 0.9297], ["O", 0.572, 0.3896, 0.7877], ["O", 0.153, 0.6609, 0.6707], ["La", 0.7165, 0.7554, 0.7167], ["O", 0.8998, 0.5258, 0.731], ["O", 0.0933, 0.7712, 0.6182], ["Ca", 0.3597, 0.4172, 0.6986], ["O", 0.8457, 0.0291, 0.6819], ["La", 0.7415, 0.3466, 0.7675], ["Ca", 0.0727, 0.2063, 0.8631], ["O", 0.4863, 0.0171, 0.9618], ["O", 0.3808, 0.6672, 0.6185], ["O", 0.9367, 0.7156, 0.8038], ["O", 0.199, 0.2793, 0.9032], ["O", 0.1521, 0.3642, 0.9616], ["O", 0.4955, 0.9895, 0.6198], ["La", 0.9929, 0.1826, 0.9319], ["O", 0.8426, 0.1353, 0.852], ["O", 0.4927, 0.6384, 0.7938], ["O", 0.9215, 0.9805, 0.8133]]}, "definitions": "The barrier for holes is the channel's valence edge less the insulator's, and that for electrons is the insulator's conduction edge less the channel's. By our own rule, the glass's valence edge passes over one filled level for every 20 anions, which in oxides usually puts it 0.2 to 0.7 eV under the highest, and with nitrogen can put it further. Its conduction edge passes over up to as many empty levels that are spread over fewer than ten atoms.", "run_times": ["r²SCAN and HSE06 on the channel's crystal (4 atoms): 11 s on 16 vCPUs (Intel Xeon).", "melt, quench and vibrations of the glass with PET-MAD, 6 runs (99 atoms): 762 to 4,415 s each on 4 vCPUs (AMD EPYC, Intel Xeon).", "r²SCAN relaxation of the glass in the DFT code, 6 runs (99 atoms): 246 to 858 s each on 16 vCPUs (AMD EPYC, Intel Xeon).", "levels of the glass in the DFT code, once with HSE06 and twice with dielectric-dependent PBE0, 6 runs (99 atoms): 327 to 1,084 s each on 16 vCPUs (AMD EPYC, Intel Xeon).", "melt and quench of the insulator on the channel with PET-MAD, 10 runs (276 atoms): 715 to 1,442 s each on 16 vCPUs (AMD EPYC, Intel Xeon).", "r²SCAN relaxation of the stack in the DFT code, 10 runs (366 atoms): 566 to 914 s each on 16 vCPUs (AMD EPYC, Intel Xeon)."]}